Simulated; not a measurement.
{"formula": "In3TiCl6", "space_group": "P2_1/c", "property": "relaxed structure and formation energy", "method": {"name": "r²SCAN+U+rVV10 (U = 1.4 eV on Ti)", "program": "dft", "known_error": "On oxides and halides with a U in our tests, it missed measured formation enthalpies by 0.03 eV per atom and volumes by 2% on average. Its competing phases and elements may have used any of our builds. Put on one zero, their energies agreed within 0.13 meV per atom in nine of ten, but about one magnetic run in fifty ended in another state."}, "notes": ["The hull is built from a list of measured and predicted phases of these elements, in the same method. Most of those were relaxed by a learned potential and then loosely by DFT, which in a few left the potential's cell as it was.", "The energies of the metals with a U, and of O₂, F₂ and Cl₂, each have a shift that is fitted to measured formation enthalpies.", "A label such as In1 counts that element's sites, in the structure's order.", "The formation energy is relative to fcc In, Ti's fitted energy and Cl₂'s fitted energy.", "Our list of phases has no other structure of this formula, so none was compared.", "In our tests on five chlorides and bromides, the gap in r²SCAN with a U was up to 1.5 eV too narrow.", "r²SCAN+U+rVV10 can choose the wrong magnetic order, or give one to a crystal that really has none.", "A U can give moments to a compound with one d electron that really has none, as it does the metal SrVO₃, and VO₂, whose ions really pair."], "caution": "Some of these results are doubtful; see the notes after them.", "structure": {"cell": {"a": 6.617, "b": 8.523, "c": 10.886, "beta": 117.58}, "sites": [["In", "2a", 0, 0, 0], ["In", "4e", 0.1939, 0.0755, 0.7504], ["Ti", "2d", 0.5, 0, 0.5], ["Cl", "4e", 0.1594, 0.1434, 0.4762], ["Cl", "4e", 0.2754, 0.7325, 0.9109], ["Cl", "4e", 0.4202, 0.0874, 0.2672]], "relaxed_in": "r²SCAN+U+rVV10 (U = 1.4 eV on Ti)", "before_relaxation": {"source": "a calculated one from the Alexandria database", "space_group": "P2_1/c", "cell": {"a": 7.013, "b": 8.189, "c": 12.18, "beta": 120.63}, "sites": [["In", "2a", 0, 0, 0], ["In", "4e", 0.2004, 0.0723, 0.7306], ["Ti", "2d", 0.5, 0, 0.5], ["Cl", "4e", 0.1767, 0.1539, 0.4728], ["Cl", "4e", 0.2785, 0.7464, 0.9304], ["Cl", "4e", 0.3953, 0.061, 0.2792]]}}, "values": {"formation_energy_eV_per_atom": -1.326, "energy_above_hull_meV_per_atom": 6, "band_gap_eV": 1.44, "gap_is_direct": false, "least_direct_gap_eV": 1.46, "density_g_per_cm3": 3.69, "volume_Å3_per_atom": 27.21, "magnetic_order": "ferromagnetic", "kind_of_order_is_decided_in_this_method": false, "net_moment_μB_per_formula_unit": 1.0, "dimensions_of_bonding": 3, "is_polar": false, "nearest_neighbours_Å": {"Ti–Cl": 2.4, "In–Cl": 2.94}, "neighbours": {"In1": "6 Cl (2 at 3.04, 2 at 3.27 and 2 at 3.33 Å) and 2 In at 3.56 Å", "In2": "7 Cl at 2.94 to 3.51 Å and 1 In at 3.56 Å [1 more Cl at 4.08 Å]", "Ti": "6 Cl (2 at 2.40, 2 at 2.45 and 2 at 2.47 Å) [TiCl₆ octahedron]", "Cl1": "1 Ti at 2.47 Å and 4 In at 2.94 to 3.51 Å", "Cl2": "1 Ti at 2.40 Å and 3 In (1 at 3.08, 1 at 3.32 and 1 at 3.33 Å)", "Cl3": "1 Ti at 2.45 Å and 3 In (1 at 2.99, 1 at 3.04 and 1 at 3.21 Å)"}, "lowest_mixture_of_other_formulas": [{"formula": "In7Cl9", "space_group": "Pa-3", "share_of_atoms": 0.533, "formation_energy_eV_per_atom": -1.074, "structure_is_from": "the Materials Project"}, {"formula": "TiCl3", "space_group": "P-1", "share_of_atoms": 0.4, "formation_energy_eV_per_atom": -1.898, "structure_is_from": "the Materials Project"}, {"formula": "In", "share_of_atoms": 0.067}], "energy_above_that_mixture_meV_per_atom": 6}, "notes_on_the_results": {"notes": ["DFT reaches this structure both by itself and after a learned potential has taken the relaxation's first steps. No distortion of lower symmetry was looked for, except any that an order of spins or orbitals brings, so the crystal may be unstable against one.", "The lowest orders that were compared lie within 1 meV per magnetic atom of each other, so in this method the crystal would order only below about 10 K, if at all, unless other pairs of spins couple more strongly.", "Through its 6 Cl, In1 shares faces with 2 In, edges with 2 In, and corners with 4 In (In–Cl–In 105 to 118°) and 6 Ti. Through its 7 Cl, In2 shares a face with 1 In, edges with 4 In and 3 Ti, and corners with 6 In and 1 Ti. Through its 6 Cl, Ti shares edges with 6 In, and corners with 8 In.", "The magnetic order is undecided, since the lowest states are too close to rank with confidence.", "The gap depends on the order: in r²SCAN+U+rVV10 and on the same k-points, another state, with opposed spins and no net moment, has a gap that is 0.13 eV wider.", "Occupations of the d shells' natural orbitals, out of 1 for each spin, with U = 1.4 eV on Ti: Ti, majority 0.99, 0.28, 0.21, 0.12, 0.11 and minority 0.24, 0.21, 0.10, 0.09, 0.06.", "The electrons with a U may settle in several states, and this is the lowest that a search found in this cell.", "The band gap is indirect, from a point near k = (0.23, 0, 0.27) to the zone-boundary point k = (0.5, 0, 0). At their nearest, the two edges' k-points lie 0.26 Å⁻¹ apart. Both edges of the gap belong to the majority spin. The least direct gap within one spin lies at a point near k = (0.29, 0.03, −0.69). Here k is in the reciprocal axes of the conventional cell."]}, "run_times": {"relaxation_and_ground_state": ["The learned potential PET-MAD, first guess at the structure, which DFT may not use (20 atoms): 18 s on 4 vCPUs (AMD EPYC).", "r²SCAN+U+rVV10 single point, 19 runs (spin-polarised): from 11 s (20 atoms, 48 k-points, light settings) to 74 s (40 atoms, 24 k-points, light settings) on 16 vCPUs, summing to 10 min.", "r²SCAN+U+rVV10 single point, 3 runs (20 atoms, light settings): from 18 s (24 k-points) to 34 s (12 k-points, spin-polarised) on 4 vCPUs (Intel Xeon), summing to 80 s.", "r²SCAN+U+rVV10 search for the lowest filling of the orbitals, 3 runs (20 atoms, spin-polarised, light settings): from 65 s (6 k-points) to 5.1 min (4 k-points) on 4 vCPUs (Intel Xeon), summing to 10 min.", "r²SCAN+U+rVV10 relaxation, 6 runs (spin-polarised): from 16 s (20 atoms, 12 k-points, 2 steps) to 98 s (40 atoms, 36 k-points, 2 steps) on 16 vCPUs (Intel Xeon), summing to 5.0 min.", "r²SCAN+U+rVV10 single point with band energies, 4 runs (20 atoms, 72 k-points, spin-polarised): from 28 s (bands at 44 k-points) to 56 s (bands at 64 k-points) on 16 vCPUs, summing to 3.1 min.", "Together these used 5.7 vCPU-hours."]}}